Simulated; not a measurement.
{"formula": "GaRhO3", "space_group": "R-3", "property": "Bader charges", "method": {"name": "r²SCAN, with Bader's analysis of the density", "program": "our DFT code", "known_error": "In our tests on over 100 crystals, our DFT code's and VASP's mean charges of an element differed by 0.01 e in the median, and by about 0.3 e at most, in perchlorates, where our DFT code's match a calculation with all the electrons."}, "notes": ["A Bader charge is not an oxidation state: in a salt it's usually smaller, and in an alloy it also counts how the atoms share the space.", "Our own script averages the atoms' charges, and gives any maximum of the density on a bond between two like atoms of a non-metal or metalloid to those atoms.", "The remaining notes are on the crystal's structure and ground state.", "In our tests on compounds of Rh, Ir, Pd, Pt or Au with oxygen or a halogen, the gap in r²SCAN was typically 30 to 50% narrower than HSE06's, which may itself be too wide."], "values": {"mean_charges_e": {"Ga": 1.98, "Rh": 1.38, "O": -1.12}, "mean_basin_volumes_Å3": {"Ga": 7.4, "Rh": 11.6, "O": 10.6}}, "structure": {"cell": {"a": 5.081, "c": 13.67}, "sites": [["Ga", "6c", 0, 0, 0.1418], ["Rh", "6c", 0, 0, 0.345], ["O", "18f", 0.0027, 0.3031, 0.7531]], "relaxed_in": "r²SCAN", "starting_structure": "a calculated one from the Alexandria database"}, "ground_state": {"method": "r²SCAN", "program": "our DFT code", "energy_above_hull_meV_per_atom": 70, "magnetic_order": "none"}, "notes_on_the_results": {"notes": ["The remaining notes are on the crystal's structure and ground state.", "The crystal lies 70 meV per atom above another structure of this formula, one from our own calculations in space group P6_3/mmc."]}, "run_times": {"this_property": ["Our DFT code, r²SCAN single point with Bader charges (10 atoms, 432 k-points): 11 s on 4 vCPUs (AMD EPYC)."]}}